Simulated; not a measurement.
{"series": "Permittivity and gap: rutile TiO₂ with 1 Al for Ti and 1 F for O in 8 formula units, in the lowest arrangement found, as a (hkl) film at 0% biaxial strain", "what_changes": "the film's plane", "about": "These values are gathered from the members' own records, and the series may have further members that aren't given here. A pair of members is compared in the methods that have both. The methods disagree on it if two put it in opposite orders, each by more than any stated margin, and it's otherwise too close to tell if one is within that margin. Signs are counted likewise. A percentage is null where the mean size is within the margin. Agreement between methods doesn't show that they're right.", "quantities": [{"quantity": "1000 over the static permittivity normal to the film", "methods_and_checks": ["DFT in VASP at 0 K, in small ordered cells, from structures that the learned potential PET-MAD proposed. Each functional has its own relaxations. A ferroelectric cell's permittivity is that of one frozen domain. So a dopant or strain that makes it more polar can lower it here, and yet raise it at room temperature, by bringing the Curie point nearer. No such permittivity has a check against measurements. Of the checks against measurements that bear on such cells, r²SCAN+rVV10 passed 1 and missed 4, as the members' records say. It missed the check of changes with doping and alloying. A doped cell is one arrangement in one shape of cell, either of which can decide the sign of a change. Undoped rutile TiO₂ is much too soft here. Its permittivity in r²SCAN+rVV10 is about 270 along a and 440 along c, against a measured 90 and 167 at room temperature, and 115 and 251 at 4 K (Samara and Peercy). So it probably turns polar too readily with strain or dopants. In PBEsol even the stress-free crystal distorts, by its vibration at (½, ½, ¼), which the real one doesn't."], "members": [{"member": "(001)", "note": "By formal charges, its ions' shifts give a polarisation in µC/cm² of 9.2 in r²SCAN+rVV10, 10.3 in PBEsol and 9 in the LDA. Its own record lists a doubt.", "r²SCAN+rVV10": 8.5, "PBEsol": 5.9, "LDA": 8.8}, {"member": "(110)", "note": "By formal charges, its ions' shifts give a polarisation in µC/cm² of 9.2 in r²SCAN+rVV10, 10.3 in PBEsol and 9 in the LDA. Its own record lists a doubt.", "r²SCAN+rVV10": 12.0, "PBEsol": 11.5, "LDA": 9.8}], "agreement": {"margin": 0.3, "all methods": {"on_each_member's_sign": {"agree": 2, "disagree": 0}, "on_each_pair's_order": {"agree": 1, "disagree": 0}}, "PBEsol against r²SCAN+rVV10": {"on_each_member's_sign": {"agree": 2, "disagree": 0}, "on_each_pair's_order": {"agree": 1, "disagree": 0}, "mean_difference": -1.55, "mean_absolute_difference_as_percent_of_the_mean_size": 15.1, "mean_absolute_difference_in_changes_between_members_as_percent_of_their_mean_size": 60.0}, "LDA against r²SCAN+rVV10": {"on_each_member's_sign": {"agree": 2, "disagree": 0}, "on_each_pair's_order": {"agree": 1, "disagree": 0}, "mean_difference": -0.95, "mean_absolute_difference_as_percent_of_the_mean_size": 12.2, "mean_absolute_difference_in_changes_between_members_as_percent_of_their_mean_size": 71.4}}}, {"quantity": "1000 over the mean static permittivity", "methods_and_checks": ["DFT in VASP at 0 K, in small ordered cells, from structures that the learned potential PET-MAD proposed. Each functional has its own relaxations. A ferroelectric cell's permittivity is that of one frozen domain. So a dopant or strain that makes it more polar can lower it here, and yet raise it at room temperature, by bringing the Curie point nearer. No such permittivity has a check against measurements. Of the checks against measurements that bear on such cells, r²SCAN+rVV10 passed 1 and missed 4, as the members' records say. It missed the check of changes with doping and alloying. A doped cell is one arrangement in one shape of cell, either of which can decide the sign of a change. Undoped rutile TiO₂ is much too soft here. Its permittivity in r²SCAN+rVV10 is about 270 along a and 440 along c, against a measured 90 and 167 at room temperature, and 115 and 251 at 4 K (Samara and Peercy). So it probably turns polar too readily with strain or dopants. In PBEsol even the stress-free crystal distorts, by its vibration at (½, ½, ¼), which the real one doesn't."], "members": [{"member": "(001)", "note": "By formal charges, its ions' shifts give a polarisation in µC/cm² of 9.2 in r²SCAN+rVV10, 10.3 in PBEsol and 9 in the LDA. Its own record lists a doubt.", "r²SCAN+rVV10": 11.1, "PBEsol": 8.9, "LDA": 10.5}, {"member": "(110)", "note": "By formal charges, its ions' shifts give a polarisation in µC/cm² of 9.2 in r²SCAN+rVV10, 10.3 in PBEsol and 9 in the LDA. Its own record lists a doubt.", "r²SCAN+rVV10": 11.1, "PBEsol": 8.9, "LDA": 10.5}], "agreement": {"margin": 0.3, "all methods": {"on_each_member's_sign": {"agree": 2, "disagree": 0}, "on_each_pair's_order": {"agree": 0, "disagree": 0, "too_close_to_tell": 1}}, "PBEsol against r²SCAN+rVV10": {"on_each_member's_sign": {"agree": 2, "disagree": 0}, "on_each_pair's_order": {"agree": 0, "disagree": 0, "too_close_to_tell": 1}, "mean_difference": -2.2, "mean_absolute_difference_as_percent_of_the_mean_size": 19.8, "mean_absolute_difference_in_changes_between_members_as_percent_of_their_mean_size": null}, "LDA against r²SCAN+rVV10": {"on_each_member's_sign": {"agree": 2, "disagree": 0}, "on_each_pair's_order": {"agree": 0, "disagree": 0, "too_close_to_tell": 1}, "mean_difference": -0.6, "mean_absolute_difference_as_percent_of_the_mean_size": 5.4, "mean_absolute_difference_in_changes_between_members_as_percent_of_their_mean_size": null}}}, {"quantity": "the permittivity between fields of ±1 MV/cm normal to the film", "methods_and_checks": ["DFT in VASP at 0 K, in small ordered cells, from structures that the learned potential PET-MAD proposed. Each functional has its own relaxations. Of the checks against measurements that bear on such cells, r²SCAN+rVV10 passed none and missed 1, as the members' records say. A doped cell is one arrangement in one shape of cell, either of which can decide the sign of a change."], "members": [{"member": "(001)", "note": "Its own record lists a doubt.", "r²SCAN+rVV10": 111.0, "PBEsol": 144.0, "LDA": 108.0}, {"member": "(110)", "note": "Its own record lists a doubt.", "r²SCAN+rVV10": 130.0, "PBEsol": 148.0, "LDA": 112.0}], "agreement": {"margin": 3.4, "all methods": {"on_each_member's_sign": {"agree": 2, "disagree": 0}, "on_each_pair's_order": {"agree": 1, "disagree": 0}}, "PBEsol against r²SCAN+rVV10": {"on_each_member's_sign": {"agree": 2, "disagree": 0}, "on_each_pair's_order": {"agree": 1, "disagree": 0}, "mean_difference": 25.5, "mean_absolute_difference_as_percent_of_the_mean_size": 21.2, "mean_absolute_difference_in_changes_between_members_as_percent_of_their_mean_size": 78.9}, "LDA against r²SCAN+rVV10": {"on_each_member's_sign": {"agree": 2, "disagree": 0}, "on_each_pair's_order": {"agree": 1, "disagree": 0}, "mean_difference": -10.5, "mean_absolute_difference_as_percent_of_the_mean_size": 8.7, "mean_absolute_difference_in_changes_between_members_as_percent_of_their_mean_size": 78.9}}}, {"quantity": "the gap, in eV", "methods_and_checks": ["DFT in VASP at 0 K, in small ordered cells, from structures that the learned potential PET-MAD proposed. Each functional has its own relaxations, but for the hybrids and any G₀W₀, which are on the r²SCAN+rVV10 structures. Of the checks against measurements that bear on such cells, HSE06 passed 1 and missed none, as the members' records say. A doped cell is one arrangement in one shape of cell, either of which can decide the sign of a change."], "members": [{"member": "(001)", "note": "Its own record lists a doubt.", "r²SCAN+rVV10": 2.43, "PBEsol": 2.07, "LDA": 2.04, "HSE06": 3.65, "dielectric-dependent hybrid": 3.45}, {"member": "(110)", "note": "Its own record lists a doubt.", "r²SCAN+rVV10": 2.43, "PBEsol": 2.07, "LDA": 2.04, "HSE06": 3.65, "dielectric-dependent hybrid": 3.45}], "agreement": {"margin": 0.02, "all methods": {"on_each_member's_sign": {"agree": 2, "disagree": 0}, "on_each_pair's_order": {"agree": 0, "disagree": 0, "too_close_to_tell": 1}}, "PBEsol against r²SCAN+rVV10": {"on_each_member's_sign": {"agree": 2, "disagree": 0}, "on_each_pair's_order": {"agree": 0, "disagree": 0, "too_close_to_tell": 1}, "mean_difference": -0.36, "mean_absolute_difference_as_percent_of_the_mean_size": 14.8, "mean_absolute_difference_in_changes_between_members_as_percent_of_their_mean_size": null}, "LDA against r²SCAN+rVV10": {"on_each_member's_sign": {"agree": 2, "disagree": 0}, "on_each_pair's_order": {"agree": 0, "disagree": 0, "too_close_to_tell": 1}, "mean_difference": -0.39, "mean_absolute_difference_as_percent_of_the_mean_size": 16.0, "mean_absolute_difference_in_changes_between_members_as_percent_of_their_mean_size": null}, "HSE06 against r²SCAN+rVV10": {"on_each_member's_sign": {"agree": 2, "disagree": 0}, "on_each_pair's_order": {"agree": 0, "disagree": 0, "too_close_to_tell": 1}, "mean_difference": 1.22, "mean_absolute_difference_as_percent_of_the_mean_size": 50.2, "mean_absolute_difference_in_changes_between_members_as_percent_of_their_mean_size": null}, "dielectric-dependent hybrid against r²SCAN+rVV10": {"on_each_member's_sign": {"agree": 2, "disagree": 0}, "on_each_pair's_order": {"agree": 0, "disagree": 0, "too_close_to_tell": 1}, "mean_difference": 1.02, "mean_absolute_difference_as_percent_of_the_mean_size": 42.0, "mean_absolute_difference_in_changes_between_members_as_percent_of_their_mean_size": null}}}]}